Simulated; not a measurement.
{"formula": "CsNi(SCN)3", "space_group": "P2_1/c", "property": "effective masses", "method": {"name": "r²SCAN without spin–orbit coupling or phonons, as the bare bands' conductivity masses, averaged over each edge's carriers at 300 K", "program": "The DFT code and BoltzTraP2 26.3.1"}, "notes": ["A carrier's mass is the harmonic mean over directions.", "The distance to the next band is the least at one k-point, among the states within 0.1 eV of the edge.", "The moments are held in their order, which a real crystal may have lost at 300 K. Another order, even of nearly the same energy, can halve or double a heavy mass.", "Values are capped at 50 mₑ. A heavier mass is only rough, and the interpolation's noise can make it far too light.", "Coordinates of k are in the reciprocal axes of the conventional cell.", "The remaining notes are on the crystal's structure and ground state.", "r²SCAN can choose the wrong magnetic order, or give one to a crystal that really has none."], "caution": "Some of these results are doubtful; see the notes after them.", "structure": {"cell": {"a": 5.548, "b": 13.429, "c": 13.211, "beta": 108.23}, "sites": [["Cs", "4e", 0.0643, 0.2237, 0.2158], ["Ni", "2a", 0, 0, 0], ["Ni", "2d", 0.5, 0, 0.5], ["C", "4e", 0.0324, 0.594, 0.0707], ["C", "4e", 0.3171, 0.5479, 0.7363], ["C", "4e", 0.4795, 0.6164, 0.4928], ["N", "4e", 0.164, 0.0602, 0.4315], ["N", "4e", 0.1944, 0.5086, 0.6582], ["N", "4e", 0.2725, 0.5859, 0.4736], ["S", "4e", 0.2317, 0.1587, 0.981], ["S", "4e", 0.3029, 0.6429, 0.0731], ["S", "4e", 0.4864, 0.6066, 0.8435]], "relaxed_in": "r²SCAN", "starting_structure": "a measured one from the Crystallography Open Database"}, "values": {"electron_mass_mₑ": "over 50", "electron_masses_by_direction_mₑ": {"at 5° from the normal to the ab plane": "over 50", "at 5° from a": "over 50", "along b": "over 50"}, "electron_density_of_states_mass_mₑ": 16, "effective_density_of_conduction_states_at_300_K_per_cm3": 1.6e+21, "conduction_bottom_at": "zone-boundary point k = (0, 0, 0.5)", "distance_to_the_next_conduction_band_of_its_spin_eV": 0.2, "hole_mass_mₑ": 4.4, "hole_masses_by_direction_mₑ": {"along a": 2.3, "normal to the ab plane": 4.4, "along b": "over 50"}, "hole_density_of_states_mass_mₑ": 5.1, "effective_density_of_valence_states_at_300_K_per_cm3": 2.9e+20, "valence_top_at": "zone-boundary point k = (0.5, 0.5, −0.5)", "distance_to_the_next_valence_band_of_its_spin_eV": 0.0}, "ground_state": {"method": "r²SCAN", "program": "dft", "energy_above_hull_meV_per_atom": 197, "magnetic_order": "antiferromagnetic", "kind_of_order_is_decided_in_this_method": false}, "notes_on_the_results": {"notes": ["Electrons, whose edge lies at the zone-boundary point k = (0, 0, 0.5): 68 mₑ at 5° from the normal to the ab plane, 1000 at 5° from a and 6500 along b, with a harmonic mean of 190. Their density-of-states mass, with all bands and valleys, is 15.7 mₑ. At the edge's own wavevector, the next band of its spin lies 0.37 eV higher. Among the states within 0.1 eV of the edge, that vertical distance falls to about 0.20 eV.", "Holes, whose edge lies at the zone-boundary point k = (0.5, 0.5, −0.5): 2.28 mₑ along a, 4.39 normal to the ab plane and 51 along b, with a harmonic mean of 4.38. Their density-of-states mass, with all bands and valleys, is 5.15 mₑ. At the edge's own wavevector, the next band of its spin lies 0.26 eV lower. Among the states within 0.1 eV of the edge, that vertical distance falls to zero.", "HSE06 puts the conduction bottom at zone-boundary point k = (0.5, 0, 0), so the electrons' masses may differ from these.", "HSE06 puts the valence top at zone-boundary point k = (0.5, 0, −0.5), so the holes' masses may differ from these.", "The gap of these bands, 1.85 eV, is well under HSE06's, 3.40, but HSE06 can overstate the gaps of such compounds, so either may be the nearer.", "The remaining notes are on the crystal's structure and ground state.", "The magnetic order is undecided, since the lowest states are too close to rank with confidence.", "The gap depends on the order: in r²SCAN and on the same k-points, another state, with a net moment of 2.0 μB per formula unit, has a gap that is 0.10 eV narrower.", "Without a U, the gap in r²SCAN of a compound with moments on an open d shell can be several times too narrow."], "on_the_method": {"known_error": "We have no test on magnets or on bands as narrow as its electrons' and holes', whose masses depend strongly on the functional, and whose real carriers often hop as small polarons."}}, "run_times": {"this_property": ["r²SCAN single point with band energies, 5 runs (44 atoms, 48 k-points, spin-polarised): from 2.0 min (bands at 37 k-points) to 8.4 min (bands at 278 k-points) on 16 vCPUs, summing to 25 min.", "BoltzTraP2, band interpolation and Boltzmann transport (44 atoms, 24 bands, 442 irreducible k-points): 6 s on 4 vCPUs (Intel Xeon).", "Together these used 6.8 vCPU-hours."]}}